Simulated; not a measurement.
{"formula": "Ni6SnTe2", "space_group": "I4mm", "property": "plasma frequency and Fermi velocity", "method": {"name": "r²SCAN", "program": "The DFT code and BoltzTraP2 26.3.1", "known_error": "In our tests on 28 metals, its plasma frequencies missed the measured ones by 13% in the median and were mostly too high, most of all in the magnets Fe and FeSn, at 1.7 and 2.6 times the measured."}, "notes": ["BoltzTraP2 interpolated the bands from 387 irreducible k-points. The sums over the Fermi surface are at 300 K, without spin–orbit coupling. The plasma frequency is Drude's, unscreened. All electrons are taken to have one mean free path λ, which isn't calculated. Correlations that make electrons heavier are left out.", "These are the figures of the magnetic order that is given, and can change much with that order."], "caution": "The crystal's structure or ground state is in some doubt; see the notes after the results.", "structure": {"cell": {"a": 3.77, "c": 19.149}, "sites": [["Ni", "2a", 0, 0, 0], ["Ni", "2a", 0, 0, 0.307], ["Ni", "4b", 0, 0.5, 0.0929], ["Ni", "4b", 0, 0.5, 0.4053], ["Sn", "2a", 0, 0, 0.4984], ["Te", "2a", 0, 0, 0.1763], ["Te", "2a", 0, 0, 0.8161]], "relaxed_in": "r²SCAN", "starting_structure": "a calculated one from the Materials Project"}, "values": {"plasma_frequency_eV": 3.34, "rms_fermi_velocity_1e5_m_per_s": 3.4, "resistivity_times_mean_free_path_1e-16_ohm_m2": 16.1, "lowest_plasma_frequency_eV": 1.86, "highest_plasma_frequency_eV": 3.87, "resistivity_times_mean_free_path_along_best_axis_1e-16_ohm_m2": 12.1, "resistivity_times_mean_free_path_along_worst_axis_1e-16_ohm_m2": 48.2, "spin_polarisation_of_current_percent": 13}, "ground_state": {"method": "r²SCAN", "program": "dft", "energy_above_hull_meV_per_atom": 38, "magnetic_order": "ferromagnetic", "kind_of_order_is_decided_in_this_method": false}, "notes_on_the_results": {"notes": ["The plasma frequency is 3.87 eV in the ab plane and 1.86 along c, with a root mean square of 3.34.", "The resistivity times λ is 12.1 × 10⁻¹⁶ Ω m² in the ab plane and 48.2 along c, with a harmonic mean of 16.1.", "The mean plasma frequency is 2.51 eV for the majority spin and 2.20 eV for the minority spin, which add in squares. In these sums the two spins have 0.33 and 0.23 states per eV and atom, with root-mean-square velocities of 3.34 and 3.48 × 10⁵ m/s. With one relaxation time, the current's spin polarisation is 13%, in favour of the majority spin.", "The remaining notes are on the crystal's structure and ground state.", "The magnetic order is undecided, since the lowest states are too close to rank with confidence. DFT often gives a metal weak moments that the real one lacks, so this one's may not be real."]}, "run_times": {"this_property": ["r²SCAN single point with band energies, 5 runs (9 atoms, 784 k-points, spin-polarised): from 23 s (bands at 65 k-points) to 71 s (bands at 320 k-points) on 16 vCPUs (AMD EPYC), summing to 4.1 min.", "BoltzTraP2, band interpolation and Boltzmann transport, 3 runs (9 atoms, 15 bands): from 7 s (65 irreducible k-points) to 11 s (387 irreducible k-points) on 4 vCPUs (AMD EPYC), summing to 25 s.", "Together these used 67 vCPU-minutes."]}}